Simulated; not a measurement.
{"formula": "CsRh5S8", "space_group": "C2/m", "property": "spin–orbit splittings at the band edges", "method": {"name": "r²SCAN with spin–orbit coupling", "program": "dft", "known_error": "In our tests on 11 semiconductors with no atom heavier than tellurium, r²SCAN's split-off energies were typically 5% under the measured ones (in Carrier and Wei, arXiv:cond-mat/0403409), while its gaps are usually too narrow, and its spin splittings have had only one test against measurement (Sakano et al., arXiv:1205.3005)."}, "notes": ["The bands, and so the gap, were made self-consistent with spin–orbit coupling, with no atom moved.", "The crystal has an inversion, which with time reversal keeps every level twofold, so no band's spins are split.", "Coordinates of k are in the reciprocal axes of the conventional cell."], "structure": {"cell": {"a": 18.174, "b": 3.527, "c": 8.685, "beta": 105.73}, "sites": [["Cs", "2a", 0, 0, 0], ["Rh", "2d", 0, 0.5, 0.5], ["Rh", "4i", 0.1599, 0, 0.4728], ["Rh", "4i", 0.2028, 0, 0.8289], ["S", "4i", 0.0778, 0, 0.6349], ["S", "4i", 0.2619, 0, 0.3444], ["S", "4i", 0.323, 0, 0.0162], ["S", "4i", 0.412, 0, 0.6622]], "relaxed_in": "r²SCAN", "starting_structure": "a calculated one from the Alexandria database"}, "values": {"r²SCAN_gap_without_the_coupling_eV": 0.64, "r²SCAN_gap_with_the_coupling_eV": 0.64, "valence_top_at": "zone-boundary point k = (1, 0, −0.5)", "conduction_bottom_at": "near k = (0.46, 0.39, 0.28)", "valence_spin_splitting_meV": 0, "valence_spin_splitting_coefficient_α_eV_Å": 0, "conduction_spin_splitting_meV": 0, "conduction_spin_splitting_coefficient_α_eV_Å": 0}, "ground_state": {"method": "r²SCAN", "program": "dft", "energy_above_hull_meV_per_atom": 0, "magnetic_order": "none"}, "notes_on_the_results": {"notes": ["Without the coupling, neither edge is a threefold level that lies clear of the other bands, so no split-off energy is given.", "The remaining notes are on the crystal's structure and ground state.", "At its size, the gap in r²SCAN is typically 20 to 40% too narrow, by our tests, and can be under half the real one."]}, "run_times": {"this_property": ["r²SCAN+SOC single point with band energies (14 atoms, 60 k-points, with a search for the band edges over many further k-points): 19 s on 16 vCPUs (AMD EPYC)."]}}